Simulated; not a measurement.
{"formula": "ScTiGa", "space_group": "P4/nmm", "property": "optical response and colour of a metal", "method": {"name": "r²SCAN", "program": "dft", "known_error": "In our tests on 21 metals, its reflectance near 633 nm missed the measured one by 4 percentage points in the median, but by 19 to 28 in copper, TiN and AuAl₂, and in an earlier test by 38 in VN."}, "notes": ["The spectrum is that of independent particles, without local fields or spin–orbit coupling. The free electrons' damping isn't calculated, but taken as 0.1 eV. The transitions between bands are smeared by 0.1 eV, and their lifetimes, which would smooth peaks and dips, are left out.", "A reflectance is a flat surface's at normal incidence, and the colour is that of its mirror reflection in daylight. They and ε are means over polarisations. The film is free-standing and has that mean ε, and the sunlight is AM1.5G. The sphere is far smaller than the wavelength, and a value for a range is a mean over photon energy.", "These are the figures of the magnetic order that is given, and can change much with that order. The plasma energy and colour can be far off if the moments are false.", "The lowest plasmon is taken as the first energy at which ε₁ rises through zero with an ε₂ under 2, or under 5 if that zero is sharp. The strongest peak of energy loss can lie far higher. Over 8 eV ε₁ often grazes zero, so the plasmon can be many eV wide, and another zero could have counted. Its energy hasn't been tested against measurement.", "The remaining notes are on the crystal's structure and ground state.", "r²SCAN can give a metal moments that are too large, or that the real one lacks, and can choose the wrong order."], "values": {"unscreened_plasma_energy_of_free_electrons_eV": 3.1, "least_unscreened_plasma_energy_over_polarisations_eV": 1.69, "polarisation_of_plasmon_and_onset": "across c", "lowest_plasmon_eV": 15.06, "interband_onset_eV": null, "reflectance_percent": {"450 nm": 49, "550 nm": 47, "633 nm": 55, "650 nm": 57}, "permittivity_at_633_nm": {"ε1": -3.8, "ε2": 14}, "interband_ε2": {"0.5 eV": 26, "0.75 eV": 28, "1 eV": 34, "1.25 eV": 35, "1.5 eV": 34, "2 eV": 14, "3 eV": 10, "5 eV": 6.0}, "plasmonic_quality_−ε1/ε2_at_633_nm": 0.27, "colour_CIELAB": {"L*": 76, "a*": 5, "b*": 1, "C*": 5}, "sunlight_absorbed_by_an_opaque_piece_percent": 44, "daylight_through_a_10_nm_film_percent": 33, "width_of_hyperbolic_range_eV": 0.0, "absorption_of_a_small_sphere_in_water_um2_per_um3": {"400 to 700 nm": 20, "700 to 1350 nm": 4.6}, "mean_interband_ε2_from_800_to_2500_nm": 32}, "structure": {"origin_choice": 2, "cell": {"a": 3.916, "c": 7.47}, "sites": [["Sc", "2c", 0.25, 0.25, 0.3463], ["Ti", "2a", 0.75, 0.25, 0], ["Ga", "2c", 0.25, 0.25, 0.7394]], "relaxed_in": "r²SCAN", "starting_structure": "a calculated one from the Alexandria database"}, "ground_state": {"method": "r²SCAN", "program": "dft", "energy_above_hull_meV_per_atom": 10, "magnetic_order": "ferromagnetic"}, "notes_on_the_results": {"notes": ["The free electrons' plasma energy is 3.10 eV (3.6 across c and 1.7 along c). The plasmon is given for light polarised across c, where the crystal conducts best. That polarisation's ε₁ first rises through zero at 0.65 eV, but with an ε₂ of 30 that is too damped to count as a plasmon. The lowest zero that is sharp, or has little loss, is the plasmon at 15.06 eV.", "Up to 8 eV, the mean ε₂ of the transitions between bands has local peaks of 35 at 1.3 eV and 9.7 at 6.4 eV. For light polarised across c, the ε₂ of the transitions between bands is already over 1 at 0.3 eV, the lowest energy that is looked at, so no onset is given. A clear window, in which it stays under 1 just above the plasmon, is looked for only where the plasmon lies under 5 eV.", "At 633 nm, by axis, ε is 0.10 + 15i across c and −12 + 13i along c. Depending on the polarisation, it reflects 48% across c and 69% along c, a contrast of 20 points by the unrounded values.", "The absorption of a small sphere of it in water has no strong, clear peak between 0.5 and 5 eV, but rises to 60 μm² per μm³ by 5 eV. The sphere's plasmon needs ε₁ near −3.5 and a small ε₂.", "From 3.85 eV to 5.13 eV, ε₁ is negative for one polarisation and positive for another, and that is the widest of several such stretches. But to count as hyperbolic it has to be larger in size than ε₂ in both, and no such range is 0.05 eV wide. Within that stretch it comes nearest at 4.80 eV, where ε is −1.7 + 6.7i across c and 2.0 + 5.5i along c."]}, "run_times": {"this_property": ["r²SCAN single point with independent-particle optics (6 atoms, 1,024 k-points, 92 bands, k·p interpolation between the k-points, spin-polarised): 2.1 min on 4 vCPUs (AMD EPYC)."]}}